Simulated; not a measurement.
{"formula": "Ta2V4Au3C3", "space_group": "C2/c", "property": "relaxed structure and formation energy", "method": {"name": "r²SCAN", "program": "our DFT code", "known_error": "On alloys and other crystals with few anions or none in our tests, it missed measured formation enthalpies by 0.05 eV per atom and volumes by 1.5% on average. Its competing phases and elements may have used any of our builds. Put on one zero, their energies agreed within 0.13 meV per atom in nine of ten, but about one magnetic run in fifty ended in another state."}, "notes": ["A learned potential took the relaxation's first steps, and DFT finished it. No distortion of lower symmetry was looked for, except any that an order of spins or orbitals brings, so the crystal may be unstable against one.", "The values with spin–orbit coupling rest on a further run, with no atom moved. All the others leave it out. In our tests on six compounds, our DFT code and VASP differed by 0.01 eV per atom on average in the coupling's effect on the formation energy.", "The hull is built from a list of measured and predicted phases of these elements, in the same method. Most of those were relaxed by a learned potential and then loosely by DFT, which in a few left the potential's cell as it was.", "In our tests the cohesive energies of 22 transition metals missed by 0.4 eV per atom on average, and a compound carries its elements' errors in proportion.", "The states at the Fermi level are averaged over about 0.1 eV.", "A label such as V1 counts that element's sites, in the structure's order.", "The formation energy is relative to bcc Ta, bcc V, fcc Au and graphite.", "Our list of phases has no other structure of this formula, so none was compared."], "values": {"formation_energy_eV_per_atom": -0.457, "energy_above_hull_meV_per_atom": 26, "cohesive_energy_eV_per_atom": 6.1, "band_gap_eV": 0.0, "states_at_fermi_level_per_eV_per_atom": 0.66, "unenhanced_sommerfeld_coefficient_mJ_per_K2_per_mol_of_atoms": 1.56, "density_g_per_cm3": 12.54, "volume_Å3_per_atom": 13.16, "magnetic_order": "none", "formation_energy_with_spin_orbit_eV_per_atom": -0.472, "band_gap_with_spin_orbit_eV": 0.0, "states_at_fermi_level_with_spin_orbit_per_eV_per_atom": 0.67, "dimensions_of_bonding": 3, "is_polar": false, "nearest_neighbours_Å": {"V–C": 2.02, "Ta–C": 2.14, "V–Au": 2.82}, "neighbours": {"Ta": "3 C (2 at 2.14 and 1 at 2.15 Å), 3 Au at 2.85 Å, 8 V at 2.86 to 3.04 Å and 1 Ta at 3.02 Å", "V1 and V2": "3 C at 2.02 to 2.03 Å, 5 V at 2.70 to 3.03 Å, 3 Au at 2.82 to 2.83 Å and 4 Ta at 2.86 to 3.04 Å", "Au1 and Au2": "4 V at 2.82 to 2.83 Å, 2 Ta at 2.85 Å and 6 Au (4 at 2.87 and 2 at 3.37 Å)", "C1 and C2": "4 V at 2.02 to 2.03 Å and 2 Ta at 2.14 to 2.15 Å [CV₄Ta₂ octahedron, angles 84 to 97°]"}, "lowest_mixture_of_other_formulas": [{"formula": "VAu2", "space_group": "Immm", "share_of_atoms": 0.375, "formation_energy_eV_per_atom": -0.168, "structure_is_from": "the Materials Project"}, {"formula": "V6C5", "space_group": "P3_112", "share_of_atoms": 0.344, "formation_energy_eV_per_atom": -0.662, "structure_is_from": "the Materials Project"}, {"formula": "Ta2C", "space_group": "P-3m1", "share_of_atoms": 0.25, "formation_energy_eV_per_atom": -0.698, "structure_is_from": "the Materials Project"}, {"formula": "V2C", "space_group": "Pnma", "share_of_atoms": 0.031, "formation_energy_eV_per_atom": -0.572, "structure_is_by_analogy": true}], "energy_above_that_mixture_meV_per_atom": 26}, "structure": {"cell": {"a": 9.075, "b": 5.247, "c": 13.608, "beta": 102.83}, "sites": [["Ta", "8f", 0.0517, 0.0828, 0.9067], ["V", "8f", 0.109, 0.4159, 0.0775], ["V", "8f", 0.2246, 0.4169, 0.4224], ["Au", "4e", 0, 0.5462, 0.25], ["Au", "8f", 0.1856, 0.1029, 0.2502], ["C", "4c", 0.25, 0.25, 0], ["C", "8f", 0.0837, 0.251, 0.4999]], "relaxed_in": "r²SCAN", "before_relaxation": {"source": "a calculated one from the Open Quantum Materials Database", "space_group": "C2/c", "cell": {"a": 9.093, "b": 5.253, "c": 13.795, "beta": 102.68}, "sites": [["Ta", "8f", 0.0527, 0.0831, 0.9087], ["V", "8f", 0.1092, 0.4161, 0.0775], ["V", "8f", 0.2244, 0.417, 0.4224], ["Au", "4e", 0, 0.5534, 0.25], ["Au", "8f", 0.1818, 0.0981, 0.2503], ["C", "4c", 0.25, 0.25, 0], ["C", "8f", 0.084, 0.2522, 0.5]]}}, "notes_on_the_results": {"notes": ["Through its 3 C, Ta shares edges with 1 Ta and 2 V, and corners with 1 Ta (Ta–C–Ta 180°) and 8 V. Through its 3 C, each V shares edges with 1 Ta and 2 V, and corners with 4 Ta and 5 V (V–C–V 96 to 180°). That count leaves out Au.", "The V₂C in the mixture lies 9 meV per atom below a measured form, which is in space group Pbcn (COD 1533881).", "No lower state came from starting with parallel or opposed spins."]}, "run_times": {"relaxation_and_ground_state": ["The learned potential PET-OMat, first guess at the structure, which DFT may not use (24 atoms): 8 s on 4 vCPUs (Intel Xeon).", "Our DFT code, r²SCAN single point, 12 runs: from 9 s (24 atoms, 36 k-points, spin-polarised) to 52 s (24 atoms, 300 k-points) on 16 vCPUs, summing to 5.2 min.", "Our DFT code, r²SCAN relaxation, 2 runs (24 atoms): 27 s (144 k-points, 6 steps) and 42 s (300 k-points, 5 steps) on 16 vCPUs (AMD EPYC).", "Our DFT code, r²SCAN single point with band energies (24 atoms, 192 k-points, bands at 203 k-points): 40 s on 16 vCPUs (Intel Xeon).", "Our DFT code, r²SCAN single point with density of states (24 atoms, 72 k-points, 576-point k-mesh for the density of states): 40 s on 16 vCPUs (Intel Xeon).", "Our DFT code, r²SCAN+SOC single point with density of states (24 atoms, 72 k-points, 576-point k-mesh for the density of states): 95 s on 16 vCPUs (AMD EPYC).", "Together these used 2.5 vCPU-hours."]}}